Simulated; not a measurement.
{"formula": "Cr2Pt8P", "space_group": "P4/mmm", "property": "electric field gradients and quadrupole couplings", "method": {"name": "r²SCAN", "program": "dft", "known_error": "In our tests on 74 crystals, none a known magnet or with a U, 83 quadrupole couplings lay typically 10% from the measured ones, but small ones can be far off, and in four salts with nearly degenerate d orbitals Fe's Mössbauer splittings were mostly 1.6 to 3 times too large."}, "notes": ["Spin–orbit coupling is left out, which can move the gradients at and beside Pt. In our tests it moved some heavy elements' by next to nothing, and Bi's in Bi₂Se₃ by over half.", "The gradients are those of the magnetic state, whose order, uneven filling of the orbitals or slight distortion can give a site a gradient or an asymmetry that the structure's symmetry forbids.", "The remaining notes are on the crystal's structure and ground state.", "r²SCAN can give a metal moments that are too large, or that the real one lacks, and can choose the wrong order."], "caution": "Some of these results are doubtful; see the notes after them.", "values": {"sites": null}, "structure": {"cell": {"a": 3.898, "c": 10.838}, "sites": [["Cr", "2g", 0, 0, 0.3227], ["Pt", "2e", 0, 0.5, 0.5], ["Pt", "2h", 0.5, 0.5, 0.319], ["Pt", "4i", 0, 0.5, 0.1344], ["P", "1c", 0.5, 0.5, 0]], "relaxed_in": "r²SCAN", "starting_structure": "a guess, made by putting other elements into another crystal's structure, and relaxing or resizing it with learned potentials"}, "ground_state": {"method": "r²SCAN", "program": "dft", "energy_above_hull_meV_per_atom": 0, "magnetic_order": "ferromagnetic"}, "notes_on_the_results": {"notes": ["The gradients are for atoms at rest. Vzz is the tensor's principal value of largest size, in 10²¹ V/m², and η its asymmetry. C_Q is the size of eQVzz/h, for ⁵³Cr, which has spin 3/2 and Q = −150 mb (Stone, IAEA, INDC(NDS)-0833, 2021). A site's number counts its element's sites in the structure's order. None is given as a value, since a gradient at Cr didn't settle.", "The gradient at Cr didn't settle, since its Vzz of about +0.20 changes by 0.08 on a coarser mesh of k-points.", "Vzz at other sites: Pt1 −4.64, Pt2 −4.54, Pt3 +3.08, P +1.32. Vzz at Pt is unsure, since it's what is left of large parts that cancel, on which our codes have disagreed.", "At another element's site that isn't called unsure, a coarser mesh of k-points may change the gradient by up to a quarter, or by 0.04 × 10²¹ V/m² where it is small."]}, "run_times": {"this_property": ["r²SCAN single point with electric field gradients, 2 runs (11 atoms, spin-polarised): 25 s (588 k-points) and 46 s (1,152 k-points) on 16 vCPUs (AMD EPYC)."]}}